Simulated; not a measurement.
{"formula": "NbFeRhZn", "space_group": "F-43m", "property": "Bader charges", "method": {"name": "r²SCAN, with Bader's analysis of the density", "program": "our DFT code", "known_error": "In our tests on over 100 crystals, our DFT code's and VASP's mean charges of an element differed by 0.01 e in the median, and by about 0.3 e at most, in perchlorates, where our DFT code's match a calculation with all the electrons."}, "notes": ["A Bader charge is not an oxidation state: in a salt it's usually smaller, and in an alloy it also counts how the atoms share the space.", "Our own script averages the atoms' charges, and gives any maximum of the density on a bond between two like atoms of a non-metal or metalloid to those atoms.", "Electrons between the atoms, as in an electride, count as an atom's unless the density has a maximum there.", "The remaining notes are on the crystal's structure and ground state.", "r²SCAN puts the magnetic metals Cr, Fe and Co too low in energy beside many of their compounds, so one that has been made can seem unstable, most of all where that element is among its competing phases.", "r²SCAN can give a metal moments that are too large, or that the real one lacks, and can choose the wrong order."], "caution": "The crystal's structure or ground state is in some doubt; see the notes after the results.", "values": {"mean_charges_e": {"Nb": 1.14, "Fe": -0.12, "Rh": -1.1, "Zn": 0.08}, "mean_basin_volumes_Å3": {"Nb": 13.4, "Fe": 12.9, "Rh": 18.0, "Zn": 12.1}}, "structure": {"cell": {"a": 6.084}, "sites": [["Nb", "4a", 0, 0, 0], ["Fe", "4c", 0.25, 0.25, 0.25], ["Rh", "4d", 0.75, 0.75, 0.75], ["Zn", "4b", 0.5, 0.5, 0.5]], "relaxed_in": "r²SCAN", "starting_structure": "a calculated one from the Open Quantum Materials Database"}, "ground_state": {"method": "r²SCAN", "program": "our DFT code", "energy_above_hull_meV_per_atom": 103, "magnetic_order": "antiferromagnetic"}, "notes_on_the_results": {"notes": ["The remaining notes are on the crystal's structure and ground state.", "In its magnetic order, a distortion strains the crystal by up to 1.3%, which is averaged out in the structure that is given."]}, "run_times": {"this_property": ["Our DFT code, r²SCAN single point with Bader charges (16 atoms, 1,024 k-points, spin-polarised): 2.4 min on 16 vCPUs (AMD EPYC)."]}}